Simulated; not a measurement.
{"series": "H2O* + Br* → HBr* + OH* on Mo(110)", "what_changes": "the layer that covers the face", "about": "These values are gathered from the members' own records, and the series may have further members that aren't given here. A pair of members is compared in the methods that have both. The methods disagree on it if two put it in opposite orders, each by more than any stated margin, and it's otherwise too close to tell if one is within that margin. Signs are counted likewise. A percentage is null where the mean size is within the margin. Agreement between methods doesn't show that they're right.", "quantities": [{"quantity": "the top above the reactants, in eV", "methods_and_checks": ["Plane-wave PAW DFT. rev-vdW-DF2 made the structures and vibrations, from starts that learned potentials proposed, and r²SCAN+rVV10, optB88-vdW and RPBE are single points on those structures. optB88-vdW is close kin to rev-vdW-DF2, so their agreement shows little. RPBE has no dispersion, so it binds large fragments too weakly, to the slab and to each other. A star marks what is adsorbed. Energies are electronic, with no zero-point energy unless they say so. PET-MAD ran with D3 dispersion. A covered cell keeps its whole layer, and no barrier to getting through that is counted. Against 15 barriers of small molecules on Ru, Rh, Ir and NiAl, derived from measurements (three are those of functionals that match molecular beams, one of them RPBE), the mean absolute error was 0.41 eV (46% of the mean size) in rev-vdW-DF2, 0.50 (55%) in r²SCAN+rVV10, 0.35 (39%) in optB88-vdW and 0.16 (18%) in RPBE. On average rev-vdW-DF2 put the 7 from the gas 0.56 eV (77%) too low, the 5 splittings on the surface 0.29 eV (31%) too low and the 3 recombinations 0.28 eV (22%) too high. In rev-vdW-DF2, 29 differences between them of over 0.2 eV (0.87 on average) were 58% off, and 86% had the right sign. So rev-vdW-DF2 missed our pass mark (0.2 eV and 25%, with differences under 50% off and 85% right in sign). RPBE met it. Trends between faces are barely tested. No measured case had a halogen, a precursor or a large ligand, or was on Mo or a silicide. That check is of clean faces. Among spectators only two values were checked, water's binding among O on Ru and CO's barrier to burning among O on Rh (with 0.44 of a layer, against the measured 0.5), and the mean absolute error was 0.18 eV (20% of the mean size) in rev-vdW-DF2, 0.33 (37%) in r²SCAN+rVV10, 0.18 (21%) in optB88-vdW and 0.27 (30%) in RPBE. These are too few for a pass."], "members": [{"member": "none", "rev-vdW-DF2": 1.36, "r²SCAN+rVV10": 1.43, "optB88-vdW": 1.31, "RPBE": 1.45}, {"member": "Br*, 7 in the cell, or 6.2 a nm²", "note": "The saddle's mode hardly changes the reacting O–H or H–Br distance, so it's mainly another motion, such as a turn, a slide or an approach to the slab. Its own record lists doubts.", "rev-vdW-DF2": 1.61, "r²SCAN+rVV10": 1.68, "optB88-vdW": 1.63, "RPBE": 1.66}], "agreement": {"margin": 0.05, "all methods but RPBE": {"on_each_member's_sign": {"agree": 2, "disagree": 0}, "on_each_pair's_order": {"agree": 1, "disagree": 0}}, "all methods": {"on_each_member's_sign": {"agree": 2, "disagree": 0}, "on_each_pair's_order": {"agree": 1, "disagree": 0}}, "r²SCAN+rVV10 against rev-vdW-DF2": {"on_each_member's_sign": {"agree": 2, "disagree": 0}, "on_each_pair's_order": {"agree": 1, "disagree": 0}, "mean_difference": 0.07, "mean_absolute_difference_as_percent_of_the_mean_size": 4.7, "mean_absolute_difference_in_changes_between_members_as_percent_of_their_mean_size": 0.0}, "optB88-vdW against rev-vdW-DF2": {"on_each_member's_sign": {"agree": 2, "disagree": 0}, "on_each_pair's_order": {"agree": 1, "disagree": 0}, "mean_difference": -0.015, "mean_absolute_difference_as_percent_of_the_mean_size": 2.4, "mean_absolute_difference_in_changes_between_members_as_percent_of_their_mean_size": 28.0}, "RPBE against rev-vdW-DF2": {"on_each_member's_sign": {"agree": 2, "disagree": 0}, "on_each_pair's_order": {"agree": 1, "disagree": 0}, "mean_difference": 0.07, "mean_absolute_difference_as_percent_of_the_mean_size": 4.7, "mean_absolute_difference_in_changes_between_members_as_percent_of_their_mean_size": 16.0}}}]}